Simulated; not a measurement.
{"film": "amorphous In–Ga–Zn oxide (In:Ga:Zn = 3:1:2)", "defect": "an oxygen vacancy", "method": "Plane-wave PAW DFT in VASP 6.6.1, with the potentials In_d, Ga_d_GW, Zn, O and H, at 450 eV, in a periodic amorphous cell of about 72 metal atoms, made self-consistent at the one k-point (¼, ¼, ¼). Each run begins with a rough one in PBEsol, which in a charged cell gives a BRMIX warning, as it starts from neutral atoms. Every run is a single point at a structure that r²SCAN relaxed in our DFT code, in a cell that a learned potential had quenched. A defect's structure is a minimum from a search about one site. It needn't be the lowest there, nor its charge the stable one. The cell has one defect for about 100 O, and a uniform background cancels any charge. Its O are matched to the perfect film's by the least movement, which also names any vacant site, and a distance from the defect is from the nearest of that site and its H. r²SCAN and LAK are meta-GGAs, and HSE06 is a screened hybrid. A hyperfine coupling, as ESR or ENDOR sees it, is between the cell's one unpaired electron and a nucleus, with the atoms at rest, scalar relativity and no spin–orbit coupling. It has an isotropic (Fermi contact) part and a dipolar one, and its principal values include both. The core's polarisation is included for O, and left out for the metals. The nuclear g-factors are 5.586 for ¹H, −0.758 for ¹⁷O, 1.231 for ¹¹⁵In, 1.344 for ⁶⁹Ga and 0.350 for ⁶⁷Zn, from PySCF's table. An atom's spin is that within its own sphere, so the atoms' spins add up to less than one, and H's small sphere holds only about 37% of a neutral H atom's. The spread is the share of the atoms over which the spin lies, by the participation ratio of their spins' sizes. The pattern's standard deviation is that in field of all the ESR lines together, resolved splittings included, from the couplings of all the cell's In, Ga and H, taken as those isotopes, over all directions, at a g of 2 and in a much greater field. It isn't one line's width, and where one nucleus gives most of it, ESR may see separate lines. In, Ga and Zn count as bonded to O within 2.65, 2.35 and 2.5 Å, and to H within 2.45, 2.2 and 2.25, and H to O within 1.3.", "film's_making": "The film is modelled by 7 cubic, periodic and stoichiometric cells of 168 atoms, with no surface and no hydrogen of their own. A learned potential cooled each from a melt, at 10 K/ps from 1,900 to 700 K, at no pressure. 1 more of this film's cells was dropped for beginning to crystallise. r²SCAN relaxed the cells to zero pressure, though a cube keeps a shear stress of about 1 GPa, and aged them: it put a vacancy (neutral, and +2) or a proton at each O, or a hydride beside each metal atom, relaxed, undid that and relaxed again, and kept any form that was over 0.04 eV lower with no O–O or metal–metal bond. A wider search can still find lower ones. A sputtered or ALD film isn't made so, and its structure may differ.", "known_errors": "Such a form is almost never the stable one, and many sites have none. Of about 2,100, 99% lay over the mean of the two neighbouring charges in HSE06, and a neutral H atom by 1.7 to 3.2 eV. In eight small radicals in r²SCAN, each element's largest principal values were on average within 3% of those of PySCF with all electrons. In another, whose spin lies in a p orbital of O, r²SCAN's isotropic part there was 50% too large, and HSE06's 4%. At a Zn with spin in its d shell, the core's term that is left out can exceed the isotropic coupling. In six defects' cells in r²SCAN, four k-points moved the largest isotropic coupling by at most 3%, though in three the gap closed, so a larger cell, which wasn't tried, might not hold the electron so. LAK's and HSE06's values are at r²SCAN's structure, and would differ at their own. No second code has repeated a film.", "lab_check": "Against the largest principal values at ten nuclei, of interstitial Zn in ZnSe, H in CaF₂, muonium in MgO and the radicals ZnH, GaO and InO, HSE06's median miss was 5%, with eight within 30%, which passes our bars of 15% and three quarters. r²SCAN's was 5%, and LAK's 6%. But the only Ga and In among them, in GaO and InO, were 46 and 68% too small in HSE06, 30 and 44% in r²SCAN, and 10 and 12% in LAK. We found no measured coupling of a vacancy, or in a film.", "series": "Hyperfine couplings: oxygen vacancies in amorphous In–Ga–Zn oxide (In:Ga:Zn = 3:1:2)", "cell": {"name": "cell 3, site 82", "atoms_with_no_defect": "In36 Ga12 Zn24 O96", "side_Å": 13.04, "film's_density_g/cm³": 6.19}, "charge": "+1", "metals_about_the_vacant_site_in_the_perfect_film": "In3", "atoms_within_4_Å_of_the_defect_or_described_below,_by_their_numbers_in_this_cell,_xyz_in_Å": "the vacant site: 0.00 0.00 0.00; In 26: -0.84 -0.62 1.68; In 19: 1.54 -0.79 -1.04; In 18: -1.15 1.26 -1.39; O 124: -2.17 1.17 0.50; O 83: 0.50 0.27 -2.67; O 76: -0.25 -2.80 0.92; O 119: 0.18 -2.28 -1.89; O 85: 2.58 -1.56 0.67; O 75: 0.24 2.76 -1.48; O 158: 2.93 0.78 -0.84; O 96: -0.84 1.05 2.94; O 93: -2.37 -0.15 -2.45; O 100: 0.53 -1.50 3.13; Ga 42: -0.79 -3.34 -0.75; Zn 59: 1.56 -2.79 1.85; O 99: -2.45 -1.83 2.19; O 84: 2.65 0.76 2.62; In 28: 3.75 0.12 0.98; In 1: -0.83 -1.32 -3.56; In 35: -1.92 2.67 2.08; Ga 40: 0.81 3.82 -0.07; In 15: -4.14 1.54 -0.27", "electrons": "one more than O²⁻, OH⁻, H⁻ and H₂ need", "spin's_spread": {"r²SCAN": 0.082, "LAK": 0.077, "HSE06": 0.069}, "atom_with_the_most_spin_in_its_sphere": {"r²SCAN": "In 26", "LAK": "In 26", "HSE06": "In 26"}, "nuclei,_which_are_any_H_and_the_atoms_with_the_most_spin_or_contact_density": [{"nucleus": "¹¹⁵In of atom 26", "neighbours": "O at 2.08, 2.09, 2.18, 2.39 and 2.53 Å; nearest metal Zn at 3.24 Å", "from_the_defect_Å": 1.98, "in_the_perfect_film": "O at 2.03, 2.08, 2.10, 2.16 and 2.49 Å; nearest metal Zn at 3.25 Å", "moved_from_there_Å": 0.06, "spin_in_s,_p_and_d": {"r²SCAN": "0.059 0.051 0.006", "LAK": "0.062 0.057 0.004", "HSE06": "0.069 0.052 0.006"}, "isotropic_coupling_MHz": {"r²SCAN": 1764, "LAK": 1715, "HSE06": 1914}, "principal_values_MHz": {"r²SCAN": [1710, 1712, 1871], "LAK": [1657, 1658, 1831], "HSE06": [1856, 1857, 2029]}}, {"nucleus": "¹¹⁵In of atom 19", "neighbours": "O at 2.11, 2.14, 2.15, 2.18 and 2.20 Å; nearest metal In at 3.13 Å", "from_the_defect_Å": 2.02, "in_the_perfect_film": "O at 2.05, 2.13, 2.16, 2.20, 2.23 and 2.23 Å; nearest metal In at 3.12 Å", "moved_from_there_Å": 0.06, "spin_in_s,_p_and_d": {"r²SCAN": "0.027 0.025 0.010", "LAK": "0.026 0.027 0.010", "HSE06": "0.031 0.026 0.010"}, "isotropic_coupling_MHz": {"r²SCAN": 803, "LAK": 721, "HSE06": 839}, "principal_values_MHz": {"r²SCAN": [768, 772, 869], "LAK": [683, 687, 794], "HSE06": [801, 805, 911]}}, {"nucleus": "¹⁷O of atom 124", "neighbours_(and_how_many_O_each_metal_has)": "In at 2.14 Å (6 O), In at 2.15 Å (5 O), In at 2.20 Å (5 O), In at 2.53 Å (5 O)", "from_the_defect_Å": 2.52, "in_the_perfect_film": "In at 2.05 Å (6 O), In at 2.11 Å (5 O), In at 2.20 Å (6 O)", "moved_from_there_Å": 0.23, "spin_in_s,_p_and_d": {"r²SCAN": "0.008 0.037 0.000", "LAK": "0.008 0.043 0.000", "HSE06": "0.009 0.035 0.000"}, "isotropic_coupling_MHz": {"r²SCAN": -75.2, "LAK": -76.3, "HSE06": -81.6}, "principal_values_MHz": {"r²SCAN": [-67.0, -68.3, -90.4], "LAK": [-68.1, -69.0, -91.7], "HSE06": [-72.8, -74.5, -97.5]}}, {"nucleus": "¹⁷O of atom 76", "neighbours_(and_how_many_O_each_metal_has)": "Ga at 1.84 Å (4 O), Zn at 2.04 Å (5 O), In at 2.15 Å (6 O), In at 2.39 Å (5 O)", "from_the_defect_Å": 2.96, "in_the_perfect_film": "Ga at 1.83 Å (4 O), Zn at 2.01 Å (5 O), In at 2.11 Å (6 O), In at 2.49 Å (5 O)", "moved_from_there_Å": 0.08, "spin_in_s,_p_and_d": {"r²SCAN": "0.005 0.040 0.000", "LAK": "0.005 0.043 0.000", "HSE06": "0.005 0.039 0.000"}, "isotropic_coupling_MHz": {"r²SCAN": -39.7, "LAK": -41.2, "HSE06": -42.0}, "principal_values_MHz": {"r²SCAN": [-31.7, -31.8, -55.5], "LAK": [-33.2, -33.3, -57.2], "HSE06": [-34.0, -34.2, -57.9]}}, {"nucleus": "¹¹⁵In of atom 18", "neighbours": "O at 2.05, 2.14, 2.15, 2.15 and 2.31 Å; nearest metal In at 3.20 Å", "from_the_defect_Å": 2.2, "in_the_perfect_film": "O at 2.08, 2.08, 2.17, 2.19, 2.20 and 2.53 Å; nearest metal In at 3.22 Å", "moved_from_there_Å": 0.16, "spin_in_s,_p_and_d": {"r²SCAN": "0.013 0.010 0.005", "LAK": "0.011 0.009 0.005", "HSE06": "0.015 0.011 0.005"}, "isotropic_coupling_MHz": {"r²SCAN": 382, "LAK": 310, "HSE06": 402}, "principal_values_MHz": {"r²SCAN": [366, 369, 412], "LAK": [292, 295, 342], "HSE06": [385, 387, 435]}}, {"nucleus": "¹¹⁵In of atom 15", "neighbours": "O at 2.14, 2.14, 2.18, 2.23, 2.34 and 2.35 Å; nearest metal In at 3.13 Å", "from_the_defect_Å": 4.42, "in_the_perfect_film": "O at 2.05, 2.14, 2.20, 2.21, 2.36 and 2.39 Å; nearest metal In at 3.10 Å", "moved_from_there_Å": 0.08, "spin_in_s,_p_and_d": {"r²SCAN": "0.004 0.002 0.001", "LAK": "0.004 0.003 0.001", "HSE06": "0.005 0.003 0.001"}, "isotropic_coupling_MHz": {"r²SCAN": 132, "LAK": 109, "HSE06": 127}, "principal_values_MHz": {"r²SCAN": [129, 129, 138], "LAK": [105, 106, 116], "HSE06": [124, 124, 134]}}], "ESR_pattern's_standard_deviation_mT": {"whole": {"r²SCAN": 203.8, "LAK": 194.4, "HSE06": 219.3}, "without_the_nucleus_that_adds_most": {"r²SCAN": 93.3, "LAK": 82.0, "HSE06": 97.2}}, "run_times": ["r²SCAN single point with spin, and hyperfine couplings, in VASP (167 atoms): 2,184 s on 16 vCPUs (Intel Xeon).", "LAK single point with spin, and hyperfine couplings, in VASP (167 atoms): 1,407 s on 16 vCPUs (Intel Xeon).", "HSE06 single point with spin, and hyperfine couplings, in VASP (167 atoms): 5,524 s on 32 vCPUs (Intel Xeon)."]}